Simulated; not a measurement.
{"step": "CH3NC(CH3)NC* → CH2NC(CH3)NC* + H*", "face": "Ru(0001)", "about": "Part of a network of reactions for the thermal atomic layer deposition of Ru on itself. The slab was cut from the crystal at rev-vdW-DF2's lattice (a = 2.711, c = 4.276 Å), and is 6.4 Å thick, with its lowest 50% of atoms held. In rev-vdW-DF2's tests of this slab with Cl, CO and an adatom, a finer k-mesh than the energies' moved an energy of adsorption by up to 0.01 eV (0.5%), a wider cell (where the site was the same) by 0.01 eV (0.6%), and more held layers by 0.07 eV (3.3%), where the percentages are of those energies' mean size.", "method": "Plane-wave PAW DFT in our DFT code. rev-vdW-DF2 made the structures and vibrations, from starts that learned potentials proposed, and r²SCAN+rVV10, optB88-vdW and RPBE are single points on those structures. optB88-vdW is close kin to rev-vdW-DF2, so their agreement shows little, and RPBE has no dispersion, so it binds large fragments too weakly. A star marks what is adsorbed. Each fragment is alone in its cell on a clean face, where a film that grows is crowded and rough. Energies are electronic, with no zero-point energy unless they say so. The slab is Ru64, with its lowest 32 atoms held, in a cell of 1.02 nm² by 25 Å, with a dipole correction. Its k-mesh is 2×2 shifted for structures and 3×3 shifted for energies, which are extrapolated from a Gaussian smearing of 0.2 eV. Each energy had a search for lower electronic states. rev-vdW-DF2's also tested for a magnet, and the other methods have spin only where it found one. Wavenumbers are with the slab held still, so by the reduced mass the stretch of a bond to one of its atoms is too low, by up to about half where that atom is much the lighter. Reactants and products are each at their lowest found, and apart, from runs that aren't among those timed here. Atoms count as bonded within 1.22 times the sum of their covalent radii plus 0.1 Å, and hollows of different stacking aren't told apart.", "search": "The learned potential PET-MAD began 18 scans and 40 guesses with the bonds half made, and refined the lowest, which it also tried at 24 other places. Another learned potential climbed from 32 copies of the lowest tops. DFT tried 2 of the lowest paths, and a lower one may exist. Moves between sites and conformers are taken to be faster than the step. One calculator jumped between all these structures, which is the likely cause of any warning on its trajectory's energy.", "known_errors": ["Against 15 barriers of small molecules on Ru, Rh, Ir and NiAl, derived from measurements (three are those of functionals that match molecular beams, one of them RPBE), the mean absolute error was 0.41 eV (46% of the mean size) in rev-vdW-DF2, 0.50 (55%) in r²SCAN+rVV10, 0.35 (39%) in optB88-vdW and 0.16 (18%) in RPBE. On average rev-vdW-DF2 put the 7 from the gas 0.56 eV (77%) too low, the 5 splittings on the surface 0.29 eV (31%) too low and the 3 recombinations 0.28 eV (22%) too high. In rev-vdW-DF2, 29 differences between them of over 0.2 eV (0.87 on average) were 58% off, and 86% had the right sign. So rev-vdW-DF2 missed our pass mark (0.2 eV and 25%, with differences under 50% off and 85% right in sign). RPBE met it. Trends between faces are barely tested. No measured case had a halogen, a precursor or a large ligand, or was on Mo or a silicide.", "A random 162 steps were searched again on PET-MAD alone, about three times as hard and from another seed. In rev-vdW-DF2 its top was over 0.1 eV lower (about 14% of a typical barrier) in 24, and that much higher in 11. Only 10 of the lower ones were converged saddles that lead to the products, and those were at most 0.5 eV lower.", "As a test of the program alone, VASP made r²SCAN+rVV10 single points on the same structures for 1099 steps of smaller fragments without spin. Its barriers differed from our DFT code's by a mean 0.004 eV (0.6% of their mean size), and by at most 0.03."], "outcome": "The top is a saddle that was converged on DFT's forces, with a negative curvature along its mode. DFT relaxations from its two sides gave the structures before and after it. Those could stop at 0.05 eV/Å, so either may be a shelf and no true minimum.", "top_above_the_reactants_eV": {"rev-vdW-DF2": 0.4, "r²SCAN+rVV10": 0.43, "optB88-vdW": 0.5, "RPBE": 0.55, "range": "0.15 eV, 32% of their mean size (0.10 eV without RPBE)"}, "reaction_energy_eV": {"rev-vdW-DF2": -0.36, "r²SCAN+rVV10": -0.37, "optB88-vdW": -0.26, "RPBE": -0.19, "range": "0.18 eV, 61% of their mean size (0.11 eV without RPBE)", "signs": "agree"}, "rates": {"about": "By transition-state theory, at kT/h over the highest in free energy of the top and the two sides, with no tunnelling, diffusion or count of equivalent paths. Where two fragments meet, a constant is per site, and is to be multiplied by both coverages. The adsorbate's atoms vibrate harmonically on a rigid slab, with imaginary modes and those under 50 cm⁻¹ raised to that, which understates the entropy of what is loosely bound.", "°C": [200, 300, 400], "forward": {"rev-vdW-DF2_zero_point_change_to_the_top_eV": -0.16, "rev-vdW-DF2_prefactor_over_the_top_at_300_°C_per_s": "4.6e+12", "log10_rate_constant_per_s": {"rev-vdW-DF2": [10.1, 10.6, 10.9], "r²SCAN+rVV10": [9.8, 10.3, 10.7], "optB88-vdW": [9.0, 9.7, 10.2], "RPBE": [8.5, 9.3, 9.8], "range": [1.6, 1.3, 1.1], "range_without_RPBE": [1.1, 0.9, 0.7]}}, "backward": {"rev-vdW-DF2_zero_point_change_to_the_top_eV": -0.01, "rev-vdW-DF2_prefactor_over_the_top_at_300_°C_per_s": "1.1e+13", "log10_rate_constant_per_s": {"rev-vdW-DF2": [5.1, 6.5, 7.5], "r²SCAN+rVV10": [4.6, 6.2, 7.2], "optB88-vdW": [5.0, 6.5, 7.5], "RPBE": [5.3, 6.7, 7.7], "range": [0.7, 0.5, 0.5], "range_without_RPBE": [0.5, 0.3, 0.3]}}}, "in_rev-vdW-DF2": {"apart": {"CH3NC(CH3)NC*": "C to 3 Ru; N to 1 Ru", "CH2NC(CH3)NC*": "C to 3 Ru; N to 1 Ru; C to 1 Ru", "H*": "H to 3 Ru"}, "along_the_path": {"before": {"eV_against_the_top_on_the_structures_mesh": -0.41, "parting_C9–H10_Å": 1.13, "bonded": "C to 3 Ru; N to 1 Ru"}, "top": {"eV_against_the_top_on_the_structures_mesh": 0.0, "parting_C9–H10_Å": 1.55, "bonded": "C to 3 Ru; N to 1 Ru; C to 1 Ru; H to 1 Ru"}, "after": {"eV_against_the_top_on_the_structures_mesh": -0.66, "parting_C9–H10_Å": 2.61, "bonded": "C to 3 Ru; N to 1 Ru; C to 1 Ru; H to 3 Ru"}}, "at_the_top": {"bonds_to_the_slab_Å": {"C1–Ru(s)": [2.0, 2.06, 2.09], "N8–Ru(s)": [2.05], "C9–Ru(s)": [2.29], "H10–Ru(s)": [1.7]}, "own_bonds_Å": {"C1–N2": 1.33, "N2–C3": 1.33, "C3–C4": 1.49, "C3–N8": 1.35, "N8–C9": 1.42}, "bader_charge_e": -0.77, "bader_charges_e": {"C1": 0.06, "N2": -1.13, "C3": 0.99, "C4": 0.03, "N8": -1.08, "C9": 0.22}, "work_function_eV": {"clean": 5.3, "with_it": 4.51}, "d_band_centre_of_the_bonded_atoms_when_clean_eV": -1.46, "largest_move_of_a_slab_atom_Å": 0.17, "wavenumbers_cm-1": "935i 52 127 151 161 204 252 270 311 346 414 459 486 577 591 683 686 861 975 1009 1055 1137 1163 1257 1334 1352 1393 1408 1432 1443 1749 2915 2940 2970 2998 3065", "structure_Å": "C1 0.00 0.00 1.31; N2 -0.06 -0.25 2.62; C3 0.83 -1.16 3.01; C4 0.83 -1.66 4.42; H5 0.44 -2.70 4.46; H6 1.84 -1.67 4.85; H7 0.17 -1.03 5.02; N8 1.71 -1.60 2.08; C9 2.58 -2.70 2.28; H10 2.26 -3.99 1.48; H11 3.64 -2.43 2.39; H12 2.29 -3.35 3.12; Ru(s) -1.36 -0.90 0.05; Ru(s) 1.48 -0.91 0.16; Ru(s) 0.08 1.57 0.07; Ru(s) 2.79 -3.23 0.06"}}, "run_times": ["a search for a fragment's poses with the learned potential PET-MAD (76 atoms): 268 s on 16 vCPUs (AMD EPYC).", "a search for a step's saddles with the learned potential PET-MAD (76 atoms): 790 s on 16 vCPUs (AMD EPYC).", "rev-vdW-DF2 search for a saddle and its ends in our DFT code, with the learned potential PET-MAD choosing the steps (76 atoms): 571 s on 16 vCPUs (AMD EPYC).", "rev-vdW-DF2 relaxation of a slab in our DFT code (64 atoms): 29 s on 16 vCPUs (AMD EPYC).", "rev-vdW-DF2 single point on a slab in our DFT code, with a search for lower electronic states, 3 runs (64 to 76 atoms): 18 to 319 s each on 16 vCPUs (AMD EPYC).", "r²SCAN+rVV10 single point on a slab in our DFT code, with a search for lower electronic states, 2 runs (64 to 76 atoms): 115 to 161 s each on 16 vCPUs (AMD EPYC).", "optB88-vdW single point on a slab in our DFT code, with a search for lower electronic states, 2 runs (64 to 76 atoms): 35 to 55 s each on 16 vCPUs (AMD EPYC).", "RPBE single point on a slab in our DFT code, with a search for lower electronic states, 2 runs (64 to 76 atoms): 31 to 42 s each on 16 vCPUs (AMD EPYC).", "searches for saddles and their ends with a learned potential, and not DFT (76 atoms): 20 s on one shared H100.", "rev-vdW-DF2 force constants of an adsorbate by finite differences in our DFT code, 2 runs (76 atoms): 499 to 631 s each on 16 vCPUs (AMD EPYC)."]}